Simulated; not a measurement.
{"formula": "Ta3Nb3Ir2", "space_group": "Pmm2", "property": "Mössbauer parameters", "of": {"nucleus": "193Ir"}, "method": {"name": "r²SCAN", "program": "dft", "known_error": "These runs use's own PAW data, which differ from the ground state's."}, "notes": ["Spin–orbit coupling is left out, which can move the gradients at and beside Ta and Ir. In our tests it moved some heavy elements' by next to nothing, and Bi's in Bi₂Se₃ by over half."], "values": {"sites": {"Ir1": {"isomer_shift_mm_per_s": 1.52, "quadrupole_splitting_mm_per_s": -0.59, "Vzz_1e21_V_per_m2": -3.74, "asymmetry": 0.34, "Vzz_axis": "along a"}, "Ir2": {"isomer_shift_mm_per_s": 1.52, "quadrupole_splitting_mm_per_s": 0.57, "Vzz_1e21_V_per_m2": 3.65, "asymmetry": 0.28, "Vzz_axis": "along b"}}, "mean_isomer_shift_mm_per_s": 1.52}, "structure": {"cell": {"a": 5.119, "b": 5.17, "c": 5.146}, "sites": [["Ta", "1a", 0, 0, 0], ["Ta", "2h", 0.5, 0.2497, 0.2489], ["Nb", "1a", 0, 0, 0.4986], ["Nb", "2f", 0.2503, 0.5, 0.7495], ["Ir", "1b", 0, 0.5, 0.2475], ["Ir", "1c", 0.5, 0, 0.7511]], "relaxed_in": "r²SCAN", "starting_structure": "a calculated one from the Open Quantum Materials Database"}, "ground_state": {"method": "r²SCAN", "program": "dft", "energy_above_hull_meV_per_atom": 0, "magnetic_order": "none"}, "notes_on_the_results": {"notes": ["The parameters are for atoms at rest. Velocities are for the γ ray of 73 keV. The splitting has the sign of eQVzz, for the ground level's tabulated quadrupole moment Q of +751 mb (Stone, IAEA, INDC(NDS)-0833, 2021). A site's number counts its element's sites in the structure's order.", "By Löwdin's projections in the DFT code, Ir1's d orbitals hold 7.79 electrons, and dxy + dx²−y² − (dxz + dyz)/2 − dz² is −0.01, with z along the axis of Vzz; Ir2's d orbitals hold 7.79 electrons, and dxy + dx²−y² − (dxz + dyz)/2 − dz² is 0.00, with z along the axis of Vzz. These counts move charge from anions to cations, so they compare only between sites with like neighbours, and to about 0.03 electron. A positive imbalance makes Vzz more positive, but uneven p orbitals, which aren't counted, often outweigh it.", "The isomer shift is against Ir metal, from the density at the nucleus by a straight line that is fitted to the measured shifts of 7 sites. So few sites make the known error itself unsure, and five of them are complex ions, which we calculated in salts of our own choice."]}, "run_times": {"this_property": ["r²SCAN single point with electric field gradients (8 atoms, 2,904 k-points): 3.7 min on 4 vCPUs (Intel Xeon).", "r²SCAN single point with electric field gradients on a coarser k-mesh as a check (8 atoms, 1,400 k-points): 92 s on 4 vCPUs (Intel Xeon).", "r²SCAN single point (8 atoms, 640 k-points): 41 s on 4 vCPUs (AMD EPYC).", "Together these used 24 vCPU-minutes."]}}